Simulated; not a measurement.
{"formula": "KCoVS3", "space_group": "P2_1/m", "property": "magnetic ground state among collinear orders", "method": {"name": "r²SCAN", "program": "dft", "known_error": "On metals of V to Ni other than oxides and halides in our tests, it told rightly whether a magnet has a net moment or is an antiferromagnet in 82 of 96, made strong magnets' net moments 14% too large on average, and gave moments to 13 of 22 that have no magnetic order. Its competing phases and elements may have used any of our builds. Put on one zero, their energies agreed within 0.13 meV per atom in nine of ten, but about one magnetic run in fifty ended in another state."}, "notes": ["The moments are spins alone, and a site's is that within a sphere whose radius is about 0.4 of its atom's shortest bond.", "A label such as S1 counts that element's sites, in the structure's order.", "Moments that are too large can reverse the polarisation's sign, as they do in iron.", "In our tests r²SCAN made most magnetic metals' net moments too large, a few by over half. A weak moment can be several times too large, and even a large one may not be real.", "r²SCAN puts the magnetic metals Cr, Fe and Co too low in energy beside many of their compounds, so this crystal's energy above the hull may be too high."], "caution": "Some of these results are doubtful; see the notes after them.", "structure": {"cell": {"a": 8.215, "b": 3.512, "c": 9.103, "beta": 114.49}, "sites": [["K", "2e", 0.2383, 0.25, 0.2557], ["Co", "2e", 0.0833, 0.25, 0.6073], ["V", "2e", 0.6891, 0.25, 0.1613], ["S", "2e", 0.1205, 0.25, 0.862], ["S", "2e", 0.5291, 0.25, 0.866], ["S", "2e", 0.7758, 0.25, 0.449]], "relaxed_in": "r²SCAN", "starting_structure": "a calculated one from the Alexandria database"}, "values": {"magnetic_order": "ferrimagnetic", "kind_of_order_is_decided_in_this_method": false, "net_moment_μB_per_formula_unit": 0.97, "magnetisation_T": 0.095, "site_moments_μB": {"Co": 2.04, "V": -1.34, "S1": 0.09, "S2": 0.08, "S3": 0.17}, "spin_polarisation_at_fermi_level_percent": -34, "list_of_orders": [{"order": "the ground state's order (spins opposed in none of the Co–Co pairs at 2.56 Å, all of the Co–V pairs at 2.78 Å, none of the V–V pairs at 3.71 Å and all of the Co–V pairs at 7.03 Å)", "energy_meV_per_magnetic_atom": -140}, {"order": "spins opposed in none of the Co–Co pairs at 2.56 Å, all of the Co–V pairs at 2.78 Å, none of the V–V pairs at 3.71 Å and none of the Co–V pairs at 7.03 Å", "energy_meV_per_magnetic_atom": -139}, {"order": "spins opposed in none of the Co–Co pairs at 2.56 Å, all of the Co–V pairs at 2.78 Å, all of the V–V pairs at 3.71 Å and all of the Co–V pairs at 7.03 Å", "energy_meV_per_magnetic_atom": -132}, {"order": "spins opposed in all of the Co–Co pairs at 2.56 Å, all of the Co–V pairs at 2.78 Å, all of the V–V pairs at 3.71 Å and none of the Co–V pairs at 7.03 Å", "energy_meV_per_magnetic_atom": -85}, {"order": "parallel spins (1.4 μB on Co)", "energy_meV_per_magnetic_atom": 0}]}, "ground_state": {"method": "r²SCAN", "program": "dft", "energy_above_hull_meV_per_atom": 43}, "notes_on_the_results": {"notes": ["By their coarse meshes of k-points, the list's energies can be several meV off.", "The polarisation is averaged over about 0.1 eV, and is negative since it favours the minority spin.", "The magnetic order is undecided, since the lowest states are too close to rank with confidence. One of them has opposed spins and no net moment, and the values are for another. Spins are parallel out to 2.56 Å, and opposed in all of the Co–V pairs at 2.78 Å and in none of the Co–Co pairs at 3.51 Å.", "This is the lowest state found from 41 collinear starts. The list's distances and energies, per Co or V atom, are from rougher runs with fewer k-points, on one structure close to the final one. With the two compared states relaxed and with the full k-points, this state lies 119 meV per Co or V atom below parallel spins. The list leaves out further states, from −53 up.", "The minority spin has a gap of 0.13 eV, with the Fermi level within 0.05 eV of its upper edge.", "The ground state's bands, in r²SCAN, touch or overlap only slightly, and that functional can close a real gap."]}}